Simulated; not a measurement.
{"defect": "a dangling bond on Al, backed by three N", "passivant": "Br", "place": "0.7 Å into the Al₀.₂₅Ga₀.₇₅N from interface 1, the metal face, (0001), of Al₀.₂₅Ga₀.₇₅N under Si₃N₄", "stack": "Si₃N₄ on the polar faces of Al₀.₂₅Ga₀.₇₅N", "series": ["one dangling bond's passivants (at H159, a dangling bond on Al, backed by three N) in a stack of Si₃N₄ on the polar faces of Al₀.₂₅Ga₀.₇₅N, by the passivant", "Br on the dangling bonds in a stack of Si₃N₄ on the polar faces of Al₀.₂₅Ga₀.₇₅N"], "model": "The clean cell has 292 atoms and is 11.5 × 11.5 Å in the plane. It repeats 12 Å of Al₀.₂₅Ga₀.₇₅N and 11 Å of amorphous Si₃N₄, with no vacuum. In the plane the Al₀.₂₅Ga₀.₇₅N has r²SCAN's lattice constant of GaN (a = 3.184 Å). About a quarter of each plane's cations are Al, at random, but its band edges are an ordered alloy's. The film is one small network of about 3.0 g/cm³, which stands in for the glass. 10% of its atoms are H, which its band edges and permittivity leave out. Interface 1 has ten Ga–N and three Al–N bonds to the film. Interface 2 has seven N–Si bonds to the film, with three threefold N atoms left unbonded to it. Both faces' bonding was chosen by counting electrons, to fill every bond and to offset the crystal's polarisation. In r²SCAN the highest filled level, which lies mostly on N in the film, is 0.5 eV over the channel's valence edge. The cell has one twofold N atom, five fourfold N atoms and one fivefold Si atom. The cell has the bonds of a model of Si₃N₄ on the polar faces of GaN. That is one of 48 networks that were annealed by switching bonds under a model of springs, with 21 H atoms on chosen sorts of site. The learned potential PET-MAD relaxed the lowest, and r²SCAN chose among eight for a low energy, a clean gap, a small field in the channel and a usual density. The cell was aged until 47 anneals and pushes with PET-MAD proposed nothing that r²SCAN put 0.01 eV lower. r²SCAN then relaxed its atoms and its period. A real interface has many local structures, and this is only one.", "method": "Plane-wave PAW DFT in our DFT code, with waves that fade out about a cutoff of 510 eV and end at 561, the one k-point (¼, ¼, ¼) and 0.01 eV of Gaussian smearing. The meta-GGA r²SCAN and the screened hybrid HSE06 each relaxed all the atoms, at a fixed lattice. The learned potential PET-MAD, which knows no charge, relaxed 12 starts of the bare defect and 40 with the passivant, and proposed their forms. Rough neutral single points, and then the relaxed states' orbitals, suggested which charges could be stable with the Fermi level between about 0.0 and 5.2 eV on HSE06's scale below. No charge past ±4 was tried, nor past ±2 in a cell that differs from the clean one only by an O atom or an added H. r²SCAN relaxed the likeliest forms, and any that were built by rule, with the charge +1, 0 or −1 when bare and +2, +1 or 0 with the passivant. In each charge that the passivated one held, it also relaxed any new form among the lowest two that another learned potential found from those forms and 32 or more distortions. For the passivated defect that search had two rounds, whose starts and forms are counted together, repeats included. The second had more and other distortions, and handed up to twice as many forms to r²SCAN. HSE06 relaxed the lowest of them, and further starts. Each charge's lowest state was then solved again with a free spin and a search for lower electronic states. A charge counts only if it stays at the defect, and its periodic images are removed by this study's own solution of Komsa and Pasquarello's model for layered dielectrics. The single points are only of the charges that HSE06 holds. So small a cell can't show a shallow level. A layer's band edges are calculated apart, in the same functional on a k-mesh, and lined up by the potential at its inner atoms. They are the bulk material's, and lack a thin layer's confinement, though a monolayer's are those of the lone sheet. A crystal's have r²SCAN's shift from spin–orbit coupling, which nothing else has, and a glass's lie in the tails of its bands. No energy has vibrations or temperature.", "known_errors": "Against 10 measured activation energies of H₂'s reaction with dangling bonds and of the H's loss, with zero-point terms, HSE06 was 0.35 eV off on average (16% of their size). That missed our marks, but beat predicting no change between like cases. The others' mean misses were: HISS 0.36 eV (17%), r²SCAN 0.39 eV (18%). At the Si and Ge of a channel, its barriers counted from H₂ in the gas were on average 0.33 eV too low (21%), and its energies to free an H atom 0.48 eV too high (18%). Some of the measured barriers count from H₂ dissolved in the oxide, which could move that first error by 0.1 eV (6%) either way. Those are all in Si, SiGe, SiC or SiO₂, and no other material's, passivant's or step's energy was checked. r²SCAN's anharmonic X–H stretches were on average 2.6% from 12 measured ones, some of them on free surfaces. That failed our check, as it did no better between like cases than predicting no change. Against 10 measured levels of dangling bonds at Si and SiC under SiO₂, HSE06 was 0.58 eV off on average (28% of the gap). That failed our check, as it did no better between like cases than predicting no change. On Si its +1/0 levels were on average 0.31 eV too low (28%), and its 0/−1 levels 0.13 eV too high (12%). On SiC those of a C adatom over a second-layer C, which may not be the measured centre, were 2.01 eV too high (62%). On the hollow site, which was tried afterwards, its +1/0 level was 0.43 eV too low (13%), and its 0/−1 level 0.92 eV too high (28%). Against 46 measured levels of main-group defects in bulk crystals, placed in the middle of such stacks' channels, HSE06 gave a value for 43, and was 0.13 eV off on average (7% of the gap). That missed our marks, but beat predicting no change between like cases. Against 24 measured levels of transition metals placed likewise, HSE06 was 0.18 eV off on average (13% of the gap). That passed our check. Against 9 measured levels in insulators, which are less surely assigned, HSE06 gave a value for 7, and was 0.54 eV off on average (8% of the insulator's calculated gap), mostly too low. That missed our marks, but beat predicting no change between like cases. Against 36 measured valence offsets at insulators, HSE06 was 0.73 eV off on average (36% of their size), mostly too low. That missed our marks, but beat predicting no change between like cases. HSE06's isotropic hyperfine couplings were a median of 22% from 9 measured ones. That missed our marks, but beat predicting no change between like cases. This stack's HSE06 barrier for holes from Al₀.₂₅Ga₀.₇₅N into amorphous Si₃N₄, at its (0001) face, is 0.83 eV (19% of the latter layer's calculated gap) under one laboratory's measurement. This stack's HSE06 barrier for electrons from Al₀.₂₅Ga₀.₇₅N into amorphous Si₃N₄, at its (0001) face, is 0.70 eV (94%) over one laboratory's measurement. At the nitride's K centre (a dangling bond on Si with three N behind it), HSE06 had the neutral's spin on that Si, as measured, at 6 of 6 sites, and the measured negative U at 2 of 6 sites (with no value at 1). The mean of its two levels was 1.22 eV too low (27% of the gap). This is no independent check. A 4×4 k-mesh moved r²SCAN's formation energies of seven defects by up to 0.03 eV (about 1%) in a stack on Si that is 12 Å wide, and a Si vacancy's by 0.18 eV (about 5%) in one of 11 Å. The search for forms had one round unless the method says two, and it can miss a lower one, above all in a glass. After one round, a harder search put some charge over 0.1 eV lower in r²SCAN in 18 of 70 random defects, by 0.55 eV on average (19% of those formation energies) and up to 1.3. After two, a third round did so in 8 of 50 others, by 0.47 eV on average (23% of those formation energies) and up to 1.0. A state with fewer than two unpaired electrons had our DFT code's light search for lower electronic states, and its standard one lowered none of 180 such states. In 139 defects, VASP's r²SCAN levels on the same structures differed by 0.02 eV on average (0.8% of the first layer's HSE06 gap). In 73 cases drawn at random, a wider search from another seed found a passivated form over 0.1 eV lower in r²SCAN for 21, by up to 3.44 eV (74% of its binding energy). In 69 cases, VASP's r²SCAN binding energy on the same structures differed by 0.03 eV on average (0.5%).", "notes": ["The stack was built round an H atom at this site, so a larger passivant may have less room than one that was there as the insulator grew.", "In each charge the search preferred forms in which the passivant stays as a cap on that atom. One with other bonds can be lower.", "In HSE06's charge +2 the passivant has left the defect's own atoms, and bonds to N291.", "Where a charge has rebonded, that goes into its binding and reaction energies too.", "In HSE06 the valence band of amorphous Si₃N₄ reaches into the gap of Al₀.₂₅Ga₀.₇₅N, to 0.74 eV, so a level or a Fermi level under that lies in that band.", "Bare: At a level outside the gap of Al₀.₂₅Ga₀.₇₅N, one of the two charges would in time give its carrier to those bands. It stays at the defect here, since this thin cell's gap is wider or its own atoms hold it.", "With the passivant: In HSE06's charge +2 every held start rebonded, so that the defect left the site at which it was made, or spread into the glass. A level to a charge that stayed includes that rearrangement, which needn't be undone when the carrier returns."], "conventions": "Edges, levels and orbitals count from each functional's own valence edge of Al₀.₂₅Ga₀.₇₅N, where that layer comes nearest to the bare defect. A built-in field makes that edge vary with depth, which moves any energy that changes the charge. A binding energy is what it takes to remove the passivant, and a reaction energy is negative where passivation gives energy off. An energy at an edge or at mid-gap has the Fermi level there in Al₀.₂₅Ga₀.₇₅N, and each defect in its lowest held charge. Atoms keep their numbers in the clean stack, added ones follow those, and z runs across the layers. Each near atom is at its periodic image nearest the defect, so a bond may cross the cell's edge. An IAO charge is an atom's charge in our DFT code's intrinsic atomic orbitals.", "band_edges_eV": {"HSE06": {"Al₀.₂₅Ga₀.₇₅N": {"valence": 0.0, "conduction": 3.72}, "amorphous Si₃N₄": {"valence": 0.74, "conduction": 5.18}}, "HISS": {"Al₀.₂₅Ga₀.₇₅N": {"valence": 0.0, "conduction": 4.6}, "amorphous Si₃N₄": {"valence": 0.67, "conduction": 5.94}}, "TASK": {"Al₀.₂₅Ga₀.₇₅N": {"valence": 0.0, "conduction": 3.68}, "amorphous Si₃N₄": {"valence": 0.83, "conduction": 5.34}}, "r²SCAN": {"Al₀.₂₅Ga₀.₇₅N": {"valence": 0.0, "conduction": 2.9}, "amorphous Si₃N₄": {"valence": 0.8, "conduction": 4.35}}, "G₀W₀ from HSE06, in the bulk crystal, on HSE06's scale, with no like correction to the defect's levels": {"known_error": "G₀W₀'s edges aren't shown to be better than the hybrids'. It has no vertex terms or vibrations, its gap of Si is 1.41 eV, or 26% over the 1.12 measured at room temperature, and a start from r²SCAN made seven crystals' gaps 6 to 15% narrower.", "Al₀.₂₅Ga₀.₇₅N": {"valence": -0.83, "conduction": 3.66}}}, "binding_energy_eV": {"against a free Br atom": {"with both in charge +1": {"HSE06": -0.32, "HISS": -0.31, "r²SCAN": 0.07}, "with both in charge 0": {"HSE06": 1.93, "HISS": 2.15, "r²SCAN": 2.01}, "at the valence edge": {"r²SCAN": 0.07}, "at mid-gap": {"HSE06": 0.6, "HISS": 0.76, "r²SCAN": 0.94}, "at the conduction edge": {"HSE06": 1.93, "HISS": 2.15, "r²SCAN": 2.01}}}, "reaction_energy_at_mid-gap_eV": {"exchanging atoms with Br₂ molecules": {"HSE06": 0.54, "HISS": 0.31, "r²SCAN": 0.21}, "from HBr, giving off 1/2 H₂": {"HSE06": 1.08, "HISS": 0.87, "r²SCAN": 0.74}}, "effect on the gap of Al₀.₂₅Ga₀.₇₅N": {"bare, it has a deep level in the gap; with the passivant, it has a deep level in the gap, with a charge that has rebonded": ["HSE06", "HISS"], "bare, it has a deep level in the gap; with the passivant, it has a deep level in the gap": ["TASK", "r²SCAN"]}, "lowest_held_charges_as_the_Fermi_level_rises_through_that_gap": {"bare": {"HSE06": ["+1", "0"], "HISS": ["+1", "0"], "TASK": ["+1", "0"], "r²SCAN": ["+1", "0"]}, "passivated": {"HSE06": ["+2", "+1", "0"], "HISS": ["+2", "+1", "0"], "TASK": ["+1", "0"], "r²SCAN": ["+1", "0"]}}, "charge_transition_levels_eV": {"bare": {"+1/0": {"HSE06": 3.2, "HISS": 3.7, "TASK": 2.88, "r²SCAN": 2.52}, "0/−1": {"HSE06": 4.01, "HISS": 4.69, "TASK": 3.98, "r²SCAN": 3.41}}, "passivated": {"+2/+1": {"HSE06": 0.62, "HISS": 0.85, "TASK": -0.15}, "+1/0": {"HSE06": 0.94, "HISS": 1.24, "TASK": 0.53, "r²SCAN": 0.58}}}, "agreement_of_the_functionals": {"spread_of_the_binding_energy_at_mid-gap": "0.34 eV, or 57% of HSE06's binding energy", "all_give_the_reaction_with_the_elements_one_sign": true}, "bare_at_mid-gap_in_HSE06": [{"charge": "+1", "net_spin_moment_mu_B": 0, "atoms": [{"atom": "Al136", "bonds_angstrom": {"N129": 1.841, "N121": 1.843, "N122": 1.844}, "bond_angles_degrees": [118.4, 120.6, 121.0], "iao_charge": 1.14, "iao_charge_in_the_clean_stack": 0.92}], "largest_move_of_a_host_atom_angstrom": {"within 5 Å": 0.51, "beyond": 0.07}, "included_correction_for_periodic_images_eV": 0.11}], "passivated_in_HSE06": [{"charge": "+2", "net_spin_moment_mu_B": 0, "atoms": [{"atom": "Br293", "bonds_angstrom": {"N291": 1.9}, "iao_charge": 0.36}, {"atom": "Al136", "bonds_angstrom": {"N129": 1.847, "N122": 1.855, "N121": 1.895, "N91": 2.205}, "bond_angles_degrees": [92.1, 94.6, 95.5, 118.7, 118.8, 121.0], "iao_charge": 1.05, "iao_charge_in_the_clean_stack": 0.92}], "new_bonds_angstrom": {"N91–Al136": 2.21, "H160–Si201": 1.79, "N291–Br293": 1.9}, "largest_move_of_a_host_atom_angstrom": {"within 5 Å": 0.73, "beyond": 0.2}, "localised_orbitals": [{"eV": 2.79, "spin": "both", "filling": 0.0, "share_on_the_near_atoms": 0.88, "largest_shares": {"Br293": 0.36, "N291": 0.26, "N121": 0.09, "Al136": 0.05}}], "included_correction_for_periodic_images_eV": 0.36}, {"charge": "+1", "net_spin_moment_mu_B": 1, "atoms": [{"atom": "Br293", "bonds_angstrom": {"Al136": 2.324}, "iao_charge": -0.07}, {"atom": "Al136", "bonds_angstrom": {"N122": 1.868, "N121": 1.883, "N129": 1.883, "Br293": 2.324}, "bond_angles_degrees": [86.7, 89.6, 112.0, 115.3, 119.6, 122.0], "iao_charge": 1.0, "iao_charge_in_the_clean_stack": 0.92}, {"atom": "N291", "bonds_angstrom": {"Si229": 1.753, "Si203": 1.76, "Si194": 1.876}, "bond_angles_degrees": [88.8, 116.5, 134.3], "iao_charge": -0.84, "iao_charge_in_the_clean_stack": -1.12}], "new_bonds_angstrom": {"Al136–Br293": 2.32}, "largest_move_of_a_host_atom_angstrom": {"within 5 Å": 0.47, "beyond": 0.12}, "hirshfeld_spins": {"N291": 0.51, "Br293": 0.16}, "hyperfine_couplings_MHz": [{"atom": "Br293", "isotope": "Br-79", "isotropic": 307.9, "principal_values": [150.4, 152.6, 620.6]}, {"atom": "N291", "isotope": "N-14", "isotropic": 41.6, "principal_values": [9.8, 10.7, 104.3]}, {"atom": "N285", "isotope": "N-14", "isotropic": 11.1, "principal_values": [6.4, 6.6, 20.3]}, {"atom": "N181", "isotope": "N-14", "isotropic": 5.4, "principal_values": [1.3, 1.4, 13.4]}], "localised_orbitals": [{"eV": 1.48, "spin": "down", "filling": 0.0, "share_on_the_near_atoms": 0.74, "largest_shares": {"N291": 0.48, "Br293": 0.15, "N285": 0.07}}], "included_correction_for_periodic_images_eV": 0.07}, {"charge": "0", "net_spin_moment_mu_B": 0, "atoms": [{"atom": "Br293", "bonds_angstrom": {"Al136": 2.257}, "iao_charge": -0.12}, {"atom": "Al136", "bonds_angstrom": {"N122": 1.878, "N129": 1.893, "N121": 1.895, "Br293": 2.257}, "bond_angles_degrees": [88.1, 88.9, 114.8, 115.1, 117.8, 122.7], "iao_charge": 0.98, "iao_charge_in_the_clean_stack": 0.92}], "new_bonds_angstrom": {"Al136–Br293": 2.26}, "largest_move_of_a_host_atom_angstrom": {"within 5 Å": 0.46, "beyond": 0.11}, "included_correction_for_periodic_images_eV": 0.0, "near_atoms_angstrom": {"Al136": [0.1, 0.39, -1.05], "Br293": [-0.1, -0.39, 1.05], "N121": [1.47, -0.89, -1.33], "N129": [-1.74, 0.01, -1.33], "H186": [0.18, 1.36, 2.15], "N122": [0.56, 2.21, -1.18], "Ga150": [-2.15, -1.73, -0.52], "Ga142": [1.11, -2.63, -0.38], "N155": [-2.79, -1.32, 1.6], "H156": [-2.06, -1.84, 2.13], "N185": [0.28, 2.1, 2.83], "N291": [1.29, -0.55, 3.35], "Al106": [1.49, -0.88, -3.2], "Ga114": [-1.72, -0.07, -3.24], "N91": [0.14, 0.4, -3.71], "Si229": [1.07, -2.2, 2.94], "Ga107": [0.58, 2.26, -3.18], "N242": [-0.64, -2.14, 3.38], "Si194": [-0.37, -0.52, 4.0]}}], "higher_forms_with_the_passivant": {"charge +1": {"r²SCAN": [{"eV_higher": 0.48, "net_spin_moment_mu_B": 1, "new_bonds_angstrom": {"Al136–Br293": 2.26, "H186–N291": 1.02}, "broken_bonds_angstrom": {"N185–H186": 2.5}}]}, "charge 0": {"HSE06": [{"eV_higher": 0.08, "net_spin_moment_mu_B": 0, "new_bonds_angstrom": {"Al136–Br293": 2.26, "H156–N242": 1.02}, "broken_bonds_angstrom": {"N155–H156": 2.16}}], "r²SCAN": [{"eV_higher": 0.06, "net_spin_moment_mu_B": 0, "new_bonds_angstrom": {"Al136–Br293": 2.26, "H156–N242": 1.02}, "broken_bonds_angstrom": {"N155–H156": 2.17}}, {"eV_higher": 0.62, "net_spin_moment_mu_B": 0, "new_bonds_angstrom": {"Al136–Br293": 2.26, "H186–N291": 1.01}, "broken_bonds_angstrom": {"N185–H186": 2.19}}]}}, "charges_tried_and_not_held_with_the_passivant": {"r²SCAN": {"+2": "a hole lay in the stack's own filled states, wholly or in part"}}, "run_times": ["r²SCAN relaxation in our DFT code, 6 runs (291 to 292 atoms): 58 to 401 s each on 16 vCPUs (AMD EPYC).", "search of the defect's forms with the learned potential PET-MAD, 3 runs (291 to 292 atoms): 254 to 403 s each on 16 vCPUs (AMD EPYC, Intel Xeon).", "r²SCAN single point with a search for lower states in our DFT code, 4 runs (291 to 292 atoms): 137 to 522 s each on 16 vCPUs (AMD EPYC).", "r²SCAN rough single points on the proposed forms in our DFT code, 5 runs (291 to 292 atoms): 36 to 167 s each on 16 vCPUs (AMD EPYC, AMD EPYC 9755, Intel Xeon 6975P-C).", "HSE06 relaxation in our DFT code (292 atoms): 342 s on 16 vCPUs (AMD EPYC).", "HSE06 single point with a search for lower states in our DFT code, 4 runs (291 to 292 atoms): 34 to 43 s each on one H200.", "HSE06 relaxation in our DFT code, 3 runs (291 atoms): 16 to 29 s each on one H200.", "HISS single point with a search for lower states in our DFT code, 4 runs (291 to 292 atoms): 50 to 84 s each on one H200.", "TASK single point with a search for lower states in our DFT code, 4 runs (291 to 292 atoms): 134 to 381 s each on 16 vCPUs (AMD EPYC).", "r²SCAN relaxation in our DFT code, 14 runs (292 atoms): 12 to 29 s each on one H100.", "relaxations with a learned potential, and not DFT, 4 runs (292 atoms): 8 to 15 s each on one shared H100.", "r²SCAN single point with a search for lower states in our DFT code, 2 runs (292 atoms): 16 to 19 s each on one H100.", "HSE06 relaxation in our DFT code, 4 runs (292 atoms): 18 to 41 s each on one H100.", "HSE06 single point with a search for lower states in our DFT code, 3 runs (292 atoms): 38 to 45 s each on one H100.", "HISS single point with a search for lower states in our DFT code, 3 runs (292 atoms): 50 to 68 s each on one H100.", "TASK single point with a search for lower states in our DFT code, 3 runs (292 atoms): 14 to 20 s each on one H100."]}